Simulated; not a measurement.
{"formula": "TlCdFe2Cl8", "space_group": "P1", "property": "relaxed structure and formation energy", "method": {"name": "r²SCAN+U+rVV10 (U = 2.5 eV on Fe)", "program": "our DFT code", "known_error": "On oxides and halides with a U in our tests, it missed measured formation enthalpies by 0.03 eV per atom and volumes by 2% on average. Its competing phases and elements may have used any of our builds. Put on one zero, their energies agreed within 0.13 meV per atom in nine of ten, but about one magnetic run in fifty ended in another state."}, "notes": ["A learned potential took the relaxation's first steps, and DFT finished it. No distortion of lower symmetry was looked for, except any that an order of spins or orbitals brings, so the crystal may be unstable against one.", "The values with spin–orbit coupling rest on a further run, with no atom moved and the spins started along c. All the others leave it out. In our tests on six compounds, our DFT code and VASP differed by 0.01 eV per atom on average in the coupling's effect on the formation energy.", "The hull is built from a list of measured and predicted phases of these elements, in the same method. Most of those were relaxed by a learned potential and then loosely by DFT, which in a few left the potential's cell as it was.", "The energies of the metals with a U, and of O₂, F₂ and Cl₂, each have a shift that is fitted to measured formation enthalpies.", "A label such as Fe1 counts that element's sites, in the structure's order.", "The formation energy is relative to hcp Tl, hcp Cd, Fe's fitted energy and Cl₂'s fitted energy.", "Our list of phases has no other structure of this formula, so none was compared.", "In our tests on five chlorides and bromides, the gap in r²SCAN with a U was up to 1.5 eV too narrow.", "r²SCAN+U+rVV10 can choose the wrong magnetic order, or give one to a crystal that really has none.", "With a U, an order of the d orbitals can distort a crystal far more than it really does."], "caution": "Some of these results are doubtful; see the notes after them.", "values": {"formation_energy_eV_per_atom": -1.134, "energy_above_hull_meV_per_atom": 69, "band_gap_eV": 0.97, "gap_is_direct": false, "least_direct_gap_eV": 1.88, "density_g_per_cm3": 3.61, "volume_Å3_per_atom": 27.33, "magnetic_order": "ferrimagnetic", "kind_of_order_is_decided_in_this_method": false, "net_moment_μB_per_formula_unit": 1.0, "formation_energy_with_spin_orbit_eV_per_atom": -1.117, "band_gap_with_spin_orbit_eV": 0.96, "dimensions_of_bonding": 3, "is_polar": true, "nearest_neighbours_Å": {"Fe–Cl": 2.17, "Cd–Cl": 2.54, "Tl–Cl": 3.06}, "neighbours": {"Tl": "7 Cl at 3.06 to 3.67 Å [1 more Cl at 3.80 Å]", "Cd": "6 Cl at 2.54 to 2.73 Å [CdCl₆ octahedron, angles 82 to 97°]", "Fe1": "4 Cl at 2.26 to 2.39 Å [FeCl₄, with angles of 98 to 133°]", "Fe2": "4 Cl (1 at 2.17, 1 at 2.22 and 2 at 2.23 Å) [FeCl₄ tetrahedron, angles 107 to 116°]", "Cl1, Cl3 and Cl6": "1 Fe at 2.23 to 2.37 Å, 1 Cd at 2.57 to 2.73 Å (Fe–Cl–Cd 121 to 125°) and 1 Tl at 3.14 to 3.46 Å", "Cl2 and Cl7": "1 Fe at 2.22 to 2.31 Å and 1 Cd at 2.54 to 2.64 Å (Fe–Cl–Cd 108 to 125°)", "Cl4": "1 Fe at 2.26 Å and 1 Tl at 3.07 Å (Fe–Cl–Tl 119°)", "Cl5": "1 Fe at 2.17 Å and 2 Tl at 3.65 and 3.67 Å", "Cl8": "1 Fe at 2.39 Å, 1 Cd at 2.58 Å (Fe–Cl–Cd 123°) and 1 Tl at 3.06 Å"}, "shortest_distances_of_other_pairs_Å": {"Cd–Fe": 3.92}, "lowest_mixture_of_other_formulas": [{"formula": "TlCdCl3", "space_group": "Pnma", "share_of_atoms": 0.417, "formation_energy_eV_per_atom": -1.313, "structure_is_from": "the Materials Project"}, {"formula": "FeCl3", "space_group": "R-3", "share_of_atoms": 0.333, "formation_energy_eV_per_atom": -1.054, "structure_is_from": "the Materials Project"}, {"formula": "FeCl2", "space_group": "C2/m", "share_of_atoms": 0.25, "formation_energy_eV_per_atom": -1.217, "structure_is_from": "the Materials Project"}], "energy_above_that_mixture_meV_per_atom": 69}, "structure": {"cell": {"a": 6.178, "b": 6.194, "c": 9.169, "alpha": 82.39, "beta": 83.02, "gamma": 71.15}, "sites": [["Tl", "1a", 0, 0, 0], ["Cd", "1a", 0.0131, 0.9516, 0.4752], ["Fe", "1a", 0.3813, 0.3244, 0.2656], ["Fe", "1a", 0.6047, 0.5426, 0.7053], ["Cl", "1a", 0.2224, 0.6726, 0.7074], ["Cl", "1a", 0.2559, 0.2037, 0.4999], ["Cl", "1a", 0.2738, 0.7282, 0.2686], ["Cl", "1a", 0.3494, 0.2416, 0.0384], ["Cl", "1a", 0.7122, 0.6134, 0.9062], ["Cl", "1a", 0.7178, 0.1628, 0.6978], ["Cl", "1a", 0.7423, 0.6927, 0.495], ["Cl", "1a", 0.7845, 0.2419, 0.2764]], "relaxed_in": "r²SCAN+U+rVV10 (U = 2.5 eV on Fe)", "before_relaxation": {"source": "a calculated one from the Alexandria database", "space_group": "C2/m", "cell": {"a": 10.57, "b": 7.353, "c": 9.427, "beta": 94.96}, "sites": [["Tl", "2a", 0, 0, 0], ["Cd", "2c", 0, 0, 0.5], ["Fe", "4i", 0.3788, 0, 0.7168], ["Cl", "4i", 0.2497, 0, 0.5141], ["Cl", "4i", 0.2975, 0, 0.924], ["Cl", "8j", 0.0073, 0.2508, 0.7102]]}}, "notes_on_the_results": {"notes": ["The crystal's relaxation began in space group C2/m with 12 atoms in the primitive cell, and didn't keep that symmetry.", "Through its 7 Cl, Tl shares edges with 2 Cd and 1 Fe, and corners with 2 Tl and 5 Fe. Through its 6 Cl, Cd shares edges with 2 Tl, and corners with 6 Fe. Through its 4 Cl, Fe1 shares corners with 3 Tl and 3 Cd. Through its 4 Cl, Fe2 shares an edge with 1 Tl, and corners with 2 Tl and 3 Cd.", "The magnetic order is undecided, since the lowest states are too close to rank with confidence.", "Against the structure on which the magnetic orders were first compared, the lowest one's relaxation strains the crystal by up to 1.2% and shifts atoms by up to 0.35 Å.", "Occupations of the d shells' natural orbitals, out of 1 for each spin, with U = 2.5 eV on Fe: Fe1, majority 1.00 × 4, 0.99 and minority 0.99, 0.12, 0.08, 0.06, 0.05; Fe2, majority 1.00 × 4, 0.99 and minority 0.25, 0.24, 0.23, 0.13 × 2.", "The electrons with a U may settle in several states, and this is the lowest that a search found in this cell. The orbitals with a U have less symmetry than the starting structure, and the atoms were free to follow.", "The band gap runs from the top of the valence bands at the zone-boundary point k = (0, 0.5, 0.5) in the majority spin to the bottom of the conduction bands at a point near k = (0.3, −0.37, 0.42) in the other. The least direct gap within one spin lies at the zone-boundary point k = (0.5, 0, 0.5). Here k is in the reciprocal axes of the conventional cell."]}, "run_times": {"relaxation_and_ground_state": ["The learned potential PET-OMat, first guess at the structure, which DFT may not use (12 atoms): 7 s on 4 vCPUs (Intel Xeon).", "Our DFT code, r²SCAN+U+rVV10 single point, 5 runs (12 atoms): from 29 s (30 k-points, spin-polarised) to 71 s (48 k-points, light settings) on 4 vCPUs (Intel Xeon), summing to 3.9 min.", "Our DFT code, r²SCAN+U+rVV10 single point, 50 runs: from 5 s (12 atoms, 60 k-points, light settings) to 44 s (24 atoms, 30 k-points, spin-polarised, light settings) on 16 vCPUs, summing to 17 min.", "Our DFT code, r²SCAN+U+rVV10 search for the lowest filling of the orbitals, 4 runs (12 atoms, spin-polarised, light settings): from 84 s (8 k-points) to 8.9 min (9 k-points) on 4 vCPUs (Intel Xeon), summing to 25 min.", "Our DFT code, r²SCAN+U+rVV10 relaxation, 11 runs (spin-polarised): from 29 s (12 atoms, 140 k-points, 4 steps) to 4.5 min (12 atoms, 140 k-points, 15 steps) on 16 vCPUs, summing to 20 min.", "Our DFT code, r²SCAN+U+rVV10 single point, 2 runs (spin-polarised, light settings): 46 s (12 atoms, 60 k-points) and 17 min (48 atoms, 16 k-points) on 16 vCPUs.", "Our DFT code, r²SCAN+U+rVV10 single point with band energies, 3 runs (12 atoms, spin-polarised): from 10 s (48 k-points, bands at 19 k-points) to 99 s (120 k-points, bands at 240 k-points) on 16 vCPUs, summing to 2.3 min.", "Our DFT code, r²SCAN+U+rVV10+SOC single point with band energies (12 atoms, 48 k-points, bands at 19 k-points): 89 s on 16 vCPUs (Intel Xeon).", "Together these used 18 vCPU-hours."]}}